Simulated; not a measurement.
{"formula": "CuGeO3", "space_group": "R-3", "property": "magnetic ordering temperature, exchange couplings and magnons", "method": {"name": "r²SCAN linear response, with a classical Monte Carlo", "program": "The DFT code and UppASD 6.0.2"}, "notes": ["The spins are turned slightly, with all the electrons free to relax, and the energy is mapped on E = −Σ J e·e over pairs of unit vectors, so a positive J favours parallel spins.", "The magnons are from linear spin-wave theory without anisotropy.", "The Curie–Weiss temperature is much rougher than an ordering temperature, and can have the wrong sign where couplings compete.", "A coupling's neighbours are the number of such pairs that an atom of its first site has, on average.", "With the same couplings, quantum spins S would have mean-field and Curie–Weiss temperatures (S + 1)/S times as large as these classical ones.", "The remaining notes are on the crystal's structure and ground state.", "r²SCAN can choose the wrong magnetic order, or give one to a crystal that really has none."], "caution": "The crystal's structure or ground state is in some doubt; see the notes after the results.", "structure": {"cell": {"a": 14.899, "c": 7.979}, "sites": [["Cu", "18f", 0.0097, 0.4101, 0.4478], ["Ge", "18f", 0.0411, 0.8207, 0.5358], ["O", "18f", 0.0104, 0.7073, 0.4228], ["O", "18f", 0.0472, 0.5475, 0.3737], ["O", "18f", 0.0733, 0.1826, 0.4002]], "relaxed_in": "r²SCAN", "starting_structure": "a calculated one from the Materials Cloud three-dimensional crystals database, as copied in the data set Massive Atomic Diversity"}, "values": {"neel_temperature_K": 99, "mean_field_temperature_K": 172, "curie_weiss_temperature_K": -145, "model_keeps_the_order": true, "magnon_bandwidth_meV": 103, "fastest_magnon_speed_km_per_s": 35, "slowest_magnon_speed_km_per_s": 26, "mean_spins_with_what_they_induce_μB": {"Cu": 0.9}, "chief_couplings": [{"pair": "Cu–Cu", "distance_Å": 2.96, "neighbours": 1, "spins": "opposed", "J_meV": -16.0}, {"pair": "Cu–Cu", "distance_Å": 3.25, "neighbours": 2, "spins": "opposed", "J_meV": -11.6}, {"pair": "Cu–Cu", "distance_Å": 4.99, "neighbours": 2, "spins": "parallel", "J_meV": 0.8}, {"pair": "Cu–Cu", "distance_Å": 5.63, "neighbours": 2, "spins": "parallel", "J_meV": 0.8}, {"pair": "Cu–Cu", "distance_Å": 5.63, "neighbours": 2, "spins": "parallel", "J_meV": 0.1}, {"pair": "Cu–Cu", "distance_Å": 6.29, "neighbours": 2, "spins": "opposed", "J_meV": -0.7}]}, "ground_state": {"method": "r²SCAN", "program": "dft", "energy_above_hull_meV_per_atom": 53, "magnetic_order": "antiferromagnetic"}, "notes_on_the_results": {"notes": ["In this calculation it is an insulator.", "All of one atom's couplings add up to: Cu +44.5 meV. In such a sum each counts as positive where it favours this order. The model fades them out between 7 and 14 Å, and each sum is of the faded ones, though the chief couplings are given whole. In the model, parallel spins lie 41 meV per spin above this order, with the structure held.", "In the model this order is stable against every small turn, so no spiral, canting or other order lies lower.", "The response is on a k-mesh of 27 points, with a smearing of 0.05 eV.", "On Cu, r²SCAN's magnons are probably too high, as Sr₂CuO₂Cl₂'s are by nearly half.", "The remaining notes are on the crystal's structure and ground state.", "Another structure of this formula, a measured one (COD 1539510) in space group Pmma, lies 17 meV per atom below the crystal.", "Without a U, the gap in r²SCAN of a compound with moments on an open d shell can be several times too narrow."]}, "run_times": {"this_property": ["r²SCAN single point (60 atoms, 3×3×3 k-mesh, spin-polarised, light settings): 33 s on 16 vCPUs (AMD EPYC).", "r²SCAN single point with exchange couplings (60 atoms, 3×3×3 k-mesh, spin-polarised): 14 min on 16 vCPUs (Intel Xeon).", "UppASD, classical Heisenberg Monte Carlo temperature scan with the model's ground state and spin waves (12 spins and 786 couplings per cell, supercells of some thousands of spins): 92 s on 2 vCPUs (AMD EPYC).", "Together these used 3.9 vCPU-hours."]}}